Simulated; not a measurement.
{"formula": "AlV4S8", "space_group": "F-43m", "property": "relaxed structure and ground state", "method": {"name": "AM05", "program": "VASP 6.6.1", "in_general": "The crystal is relaxed with density functional theory in VASP, a plane-wave PAW code, using AM05, a GGA functional, with spin. DFT starts from a learned potential's guess (PET-MAD or PET-OMat) where that lies near the starting structure, and from the starting structure too where the guess goes far. A few collinear magnetic orders are tried wherever a moment survives, and the relaxation keeps the starting symmetry unless such an order lowers it. All this is at 0 K, for perfectly ordered crystals, without zero-point energy, spin–orbit coupling, a Hubbard U or long-range dispersion forces. VASP gives the energies, forces and stresses, and our own optimiser moves the atoms and the cell, with the stress corrected for the finite cutoff.", "caveats": ["The ground state's runs didn't search the filling of the open d or f shell, so a state of lower energy, perhaps with a gap, may have been missed."]}, "caution": "Some of these results are doubtful; see the notes after them.", "values": {"volume_Å3_per_atom": 16.6, "density_g_per_cm3": 3.75, "band_gap_eV": 0.0, "magnetic_order": "ferromagnetic", "net_spin_moment_μB_per_formula_unit": 0.42, "largest_atomic_spin_moment_μB": 0.09}, "structure": {"cell": {"a": 9.521}, "sites": [["Al", "4a", 0, 0, 0], ["V", "16e", 0.3962, 0.3962, 0.3962], ["S", "16e", 0.1367, 0.1367, 0.1367], ["S", "16e", 0.63, 0.63, 0.63]], "relaxed_in": "AM05", "starting_structure": "a calculated one from the Materials Project", "before_relaxation": {"space_group": "F-43m", "cell": {"a": 9.713}, "sites": [["Al", "4a", 0, 0, 0], ["V", "16e", 0.3944, 0.3944, 0.3944], ["S", "16e", 0.1354, 0.1354, 0.1354], ["S", "16e", 0.6293, 0.6293, 0.6293]]}}, "notes_on_the_results": {"notes": ["Relaxed AlV₄S₈: space group F-43m, 13 atoms in the primitive cell, 16.60 Å³ per atom, 3.75 g/cm³", "Neighbours: Al has 4 S at 2.25 Å [AlS₄ tetrahedron]. V has 6 S (3 at 2.25 and 3 at 2.51 Å) and 3 V at 2.79 Å [VS₆ octahedron, uneven bonds, angles 75 to 102°]. S1 has 1 Al at 2.25 Å and 3 V at 2.51 Å. S2 has 3 V at 2.25 Å.", "Elemental S couldn't be calculated in AM05, so there is no formation energy.", "Magnetism: undecided, since the lowest states are too close to rank with confidence. One has no moments, and the results here are for another, which is ferromagnetic, with a net moment of 0.42 μB per formula unit (μ₀M = 0.023 T). The moments within atomic spheres, whose radii are about 0.4 of each atom's shortest bond and so grow with it, are V 0.09 μB. DFT often gives a metal weak moments that the real one lacks, so these may not be real.", "This is the lowest state found from six collinear starts. On the structure relaxed from parallel spins, rougher runs with fewer k-points give the states these energies in meV per V: parallel, 0; no moments, +0.7. With the full k-points, and relaxed only where that promised a gain, the best other state lies 0.4 meV per V higher.", "Band gap (AM05): none, so it is a metal. The density of states at the Fermi level, averaged over about 0.1 eV, is 0.64 per eV per atom. Its spin polarisation is 21%, in favour of the majority spin. It isn't a half-metal: the minority spin has a gap of 0.15 eV, but the Fermi level lies 0.16 eV above it."]}, "run_times": {"this_calculation": ["VASP, AM05 single point, 8 runs (13 atoms): from 27 s (5×5×5 k-mesh, light settings) to 2.5 min (3×3×3 k-mesh, spin-polarised, light settings) on 16 vCPUs, summing to 10 min.", "VASP, AM05 single point, 3 runs (26 atoms, 64 k-points, spin-polarised, light settings): 2.4 to 5.2 min each on 32 vCPUs (AMD EPYC), summing to 11 min.", "The learned potential PET-OMat, finite-difference Hessian to precondition DFT's relaxation, 2 runs (13 atoms): 8 to 9 s each on 4 vCPUs (Intel Xeon).", "VASP, AM05 relaxation, 2 runs (13 atoms, 5×5×5 k-mesh, spin-polarised, 4 steps): 2.7 to 3.4 min each on 16 vCPUs.", "VASP, AM05 single point with band energies (13 atoms, 6×6×6 k-mesh, bands at 32 k-points, spin-polarised): 2.3 min on 16 vCPUs (Intel Xeon).", "Together these used 11 vCPU-hours."]}}